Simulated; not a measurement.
{"formula": "HfSeS", "space_group": "P3m1", "property": "quasiparticle band gap", "method": {"name": "G₀W₀ from r²SCAN, without phonons or spin–orbit coupling, but for the values that name the coupling", "program": "dft", "known_error": "In our tests on nine chalcogenides, nitrides and silicides of early transition metals, G₀W₀ from r²SCAN missed the measured gap by 0.15 eV on average, and was usually too wide."}, "notes": ["For the gap with spin–orbit coupling, each band edge is moved as the coupling moves it in r²SCAN.", "The DFT code gives the quasiparticle levels, and our own scripts extrapolate them in plane waves and k-points and interpolate them onto a denser mesh of k-points."], "values": {"band_gap_eV": 1.8, "gap_type": "indirect", "valence_top_at": "Γ", "conduction_bottom_at": "L", "least_direct_gap_eV": 2.76, "least_direct_gap_at": "Γ", "numerical_error_eV": 0.07, "quasiparticle_weight_at_valence_top": 0.77, "quasiparticle_weight_at_conduction_bottom": 0.77, "gap_between_the_same_states_in_r²SCAN_eV": 1.03, "gap_between_the_same_states_with_bare_exchange_eV": 7.0, "band_gap_with_spin_orbit_eV": 1.67, "least_direct_gap_with_spin_orbit_eV": 2.58}, "structure": {"cell": {"a": 3.69, "c": 6.051}, "sites": [["Hf", "1a", 0, 0, 0], ["Se", "1b", "1/3", "2/3", 0.2655], ["S", "1c", "2/3", "1/3", 0.7708]], "relaxed_in": "r²SCAN+rVV10", "starting_structure": "a calculated one from the Materials Project"}, "ground_state": {"method": "r²SCAN+rVV10", "program": "dft", "energy_above_hull_meV_per_atom": 2, "band_gap_eV": 1.0, "band_gap_with_spin_orbit_eV": 0.88, "magnetic_order": "none"}, "notes_on_the_results": {"notes": ["G₀W₀ starts from r²SCAN without rVV10, whose gap on this structure is 1.03 eV.", "On 240 k-points, with the screening and the empty bands cut off at 100 eV, G₀W₀'s gap is an unconverged 1.60 eV. Extrapolating the mesh, from 144 and 240 points, changes that by +0.03 eV. Extrapolating the basis, by runs with harder PAW files and cutoffs of up to 400 eV on a coarser mesh, and by a remainder that is fitted to higher cutoffs in small cells, changes it by +0.16 eV. The numerical error is about ±0.07 eV, mostly from the basis."]}, "run_times": {"this_property": ["G₀W₀@r²SCAN quasiparticle energies with their ground state, 5 runs (3 atoms): from 8 s (9 k-points, 186 bands, 100 eV screening cutoff) to 55 s (9 k-points, 1,320 bands, 400 eV screening cutoff) on 4 vCPUs (AMD EPYC), summing to 1.9 min.", "G₀W₀@r²SCAN quasiparticle energies with their ground state (3 atoms, 240 k-points, 186 bands, 100 eV screening cutoff): 16 s on 16 vCPUs (AMD EPYC).", "r²SCAN+rVV10 single point with band energies (3 atoms, 144 k-points, bands at 48 k-points): 7 s on 4 vCPUs (AMD EPYC).", "r²SCAN single point, 2 runs (3 atoms): 4 s (144 k-points) and 9 s (600 k-points) on 4 vCPUs (AMD EPYC).", "r²SCAN single point with band energies, 2 runs (3 atoms, 144 k-points): 7 s (bands at 41 k-points) and 9 s (bands at 125 k-points) on 4 vCPUs (AMD EPYC).", "r²SCAN+SOC single point with band energies (3 atoms, 144 k-points, with a search for the band edges over many further k-points): 13 s on 4 vCPUs (Intel Xeon Platinum 8488C).", "Together these used 15 vCPU-minutes."]}}